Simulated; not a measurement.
{"formula": "Y3Co2Cu", "space_group": "P4/mmm", "property": "relaxed structure and formation energy", "method": {"name": "r²SCAN", "program": "dft", "known_error": "On magnetic metals in our tests, it missed measured formation enthalpies by 0.08 eV per atom and volumes by 2% on average. Its competing phases and elements may have used any of our builds. Put on one zero, their energies agreed within 0.13 meV per atom in nine of ten, but about one magnetic run in fifty ended in another state."}, "notes": ["A learned potential took the relaxation's first steps, and DFT finished it. No distortion of lower symmetry was looked for, except any that an order of spins or orbitals brings, so the crystal may be unstable against one.", "The hull is built from a list of measured and predicted phases of these elements, in the same method. Most of those were relaxed by a learned potential and then loosely by DFT, which in a few left the potential's cell as it was.", "In our tests the cohesive energies of 22 transition metals missed by 0.4 eV per atom on average, and a compound carries its elements' errors in proportion.", "The states at the Fermi level are averaged over about 0.1 eV.", "A label such as Y1 counts that element's sites, in the structure's order.", "The formation energy is relative to hcp Y (ferromagnetic in r²SCAN, unlike the real metal; the moments lower that metal by about 40 meV per Y atom), ferromagnetic fcc Co (lower in r²SCAN than its usual form) and fcc Cu.", "Our list of phases has no other structure of this formula, so none was compared.", "r²SCAN puts the magnetic metals Cr, Fe and Co too low in energy beside many of their compounds, so one that has been made can seem unstable, most of all where that element is among its competing phases. In our tests, the formation energies of CoSb, Co₂P, Zr₂Co, HfCo₂, FeGe, FeSi and Cr₃Si lay about 0.1 to 0.2 eV per atom above measured ones, but those of Pt's alloys with Cr or Fe (CrPt₃, FePt, FePt₃ and Fe₃Pt) lay about as far below.", "r²SCAN can give a metal moments that are too large, or that the real one lacks, and can choose the wrong order."], "values": {"formation_energy_eV_per_atom": -0.143, "energy_above_hull_meV_per_atom": 16, "cohesive_energy_eV_per_atom": 4.43, "band_gap_eV": 0.0, "states_at_fermi_level_per_eV_per_atom": 0.51, "unenhanced_sommerfeld_coefficient_mJ_per_K2_per_mol_of_atoms": 1.21, "density_g_per_cm3": 6.21, "volume_Å3_per_atom": 19.97, "magnetic_order": "antiferromagnetic", "kind_of_order_is_decided_in_this_method": true, "net_moment_μB_per_formula_unit": 0.0, "dimensions_of_bonding": 3, "is_polar": false, "nearest_neighbours_Å": {"Y–Co": 2.91, "Y–Cu": 3.01}, "neighbours": {"Y1": "8 Co at 2.97 Å and 6 Y (2 at 3.36 and 4 at 3.40 Å)", "Y2": "4 Co at 2.91 Å, 4 Cu at 3.01 Å and 6 Y (1 at 3.36, 4 at 3.40 and 1 at 3.62 Å)", "Co": "8 Y (4 at 2.91 and 4 at 2.97 Å), 5 Co (4 at 3.40 and 1 at 3.46 Å) and 1 Cu at 3.44 Å", "Cu": "8 Y at 3.01 Å, 4 Cu at 3.40 Å and 2 Co at 3.44 Å"}, "lowest_mixture_of_other_formulas": [{"formula": "YCo", "space_group": "R-3m", "share_of_atoms": 0.667, "formation_energy_eV_per_atom": -0.116, "structure_is_from": "the Materials Project"}, {"formula": "YCu", "space_group": "Pnma", "share_of_atoms": 0.333, "formation_energy_eV_per_atom": -0.242, "structure_is_from": "the Materials Project"}], "energy_above_that_mixture_meV_per_atom": 16}, "structure": {"cell": {"a": 3.405, "c": 10.334}, "sites": [["Y", "1a", 0, 0, 0], ["Y", "2g", 0, 0, 0.3249], ["Co", "2h", 0.5, 0.5, 0.1676], ["Cu", "1d", 0.5, 0.5, 0.5]], "relaxed_in": "r²SCAN", "before_relaxation": {"source": "a calculated one from the Alexandria database", "space_group": "P4/mmm", "cell": {"a": 3.372, "c": 10.392}, "sites": [["Y", "1a", 0, 0, 0], ["Y", "2g", 0, 0, 0.3221], ["Co", "2h", 0.5, 0.5, 0.1648], ["Cu", "1d", 0.5, 0.5, 0.5]]}}, "run_times": {"relaxation_and_ground_state": ["The learned potential PET-OMat, first guess at the structure, which DFT may not use (6 atoms): 12 s on 4 vCPUs (AMD EPYC).", "r²SCAN single point, 14 runs: from 7 s (6 atoms, 384 k-points, light settings) to 30 s (12 atoms, 196 k-points, spin-polarised, light settings) on 4 vCPUs (AMD EPYC), summing to 4.4 min.", "r²SCAN single point, 6 runs (spin-polarised): from 12 s (12 atoms, 192 k-points, light settings) to 25 s (24 atoms, 96 k-points, light settings) on 16 vCPUs (AMD EPYC), summing to 1.7 min.", "r²SCAN relaxation, 4 runs (spin-polarised): from 13 s (6 atoms, 800 k-points, 4 steps) to 30 s (12 atoms, 168 k-points, 6 steps) on 16 vCPUs (AMD EPYC), summing to 75 s.", "r²SCAN single point with band energies (12 atoms, 400 k-points, bands at 120 k-points, spin-polarised): 27 s on 16 vCPUs (AMD EPYC).", "Together these used 73 vCPU-minutes."]}}